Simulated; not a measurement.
{"formula": "HfO2", "space_group": "P4_2/nmc", "property": "a dopant's or impurity's charge states, levels and formation energy", "of": {"defect": "Pd on Hf's site"}, "series": ["Guests on Hf's site in HfO2 (P4_2/nmc)", "Pd on Hf's site in different crystals"], "results": {"r²SCAN": {"method": {"name": "r²SCAN supercell at one k-point, searched from several starting structures in PBEsol, corrected for its size, and set against HSE06's band edges", "program": "VASP 6.6.1 for the supercells and the alignment of the band edges, and our DFT code for the host's permittivities, gap in HSE06 and competing phases, with our own scripts for the search, the relaxations and the size correction", "known_error": "As it's run here, against 33 measured levels of 4d and 5d metals on a site (21 in Si or Ge), this method was 0.18 eV off on average, or 14% of the gap (35% at worst), and mostly too high, where guessing mid-gap is 26% off. Any that it didn't find in the gap (5) count as at its edge. That passed our mark. The tests of the method as it's run here weren't blind: the calculation, and our rules for which values count, were refined after results on those cases had been seen, though nothing was fitted to them. Formation energies were checked only for 8 interstitial 3d metals in Si, and were 0.43 eV (16%) from measured ones on average, and mostly too low.", "formation_energies": "They are VASP's, and aren't shifted to our DFT code's, since no repeat in that code gave one. Only one of the host's elements is set by our DFT code's formation energy of the host. VASP's PAW files here are lighter, and on 247 binary compounds such files' formation energies differed from our DFT code's by 2% on average, but by up to 0.6 eV an ion in oxides."}, "values": {"stable_charges": null, "transition_levels": null, "formation_energy_with_fermi_level_at_valence_band_top_eV": null, "formation_energy_with_fermi_level_in_mid_gap_eV": null}}, "HSE06": {"method": {"name": "HSE06 supercell at one k-point, with the atoms relaxed from where r²SCAN left them after a search in PBEsol, and corrected for its size", "program": "Our DFT code, after the semilocal runs in VASP 6.6.1, with our own scripts for the search, the relaxations and the size correction", "known_error": "As it's run here, against 33 measured levels of 4d and 5d metals on a site (21 in Si or Ge), this method was 0.12 eV off on average, or 10% of the gap (32% at worst), and mostly too high, where guessing mid-gap is 26% off. Any that it didn't find in the gap (6) count as at its edge. That passed our mark. The tests of the method as it's run here weren't blind: the calculation, and our rules for which values count, were refined after results on those cases had been seen, though nothing was fitted to them."}, "values": {"stable_charges": null, "transition_levels": null}}, "DD-RSH-CAM": {"method": {"name": "DD-RSH-CAM supercell at one k-point, with the atoms relaxed from where r²SCAN left them after a search in PBEsol, and corrected for its size", "program": "Our DFT code, after the semilocal runs in VASP 6.6.1, with our own scripts for the search, the relaxations and the size correction", "known_error": "As it's run here, against 31 measured levels of 4d and 5d metals on a site (21 in Si or Ge), this method was 0.17 eV off on average, or 13% of the gap (32% at worst), and mostly too high, where guessing mid-gap is 25% off. Any that it didn't find in the gap (6) count as at its edge. That passed our mark. It gave no value for 2 more. The tests of the method as it's run here weren't blind: the calculation, and our rules for which values count, were refined after results on those cases had been seen, though nothing was fitted to them."}, "values": {"stable_charges": null, "transition_levels": null}}}, "explaining_quantities": {"about": "These are for the first supercell, and the charges that came out stable, except those whose energy is only an estimate. Each functional relaxes from the last one's structure, and stops once it's predicted to gain under 8 meV more (16 in r²SCAN, after its first step), so distances may be a few hundredths of an Å off its own minimum, or still the last one's. One k-point can split bonds that should be equal, by as much as 6% for a soft centre in a narrow gap, and so a splitting of that size doesn't show a real distortion. A guest's move off its site may be false too. Orbitals are Kohn–Sham ones at the supercell's one k-point, which misses the band edges, and count from that functional's own valence-band top with no correction for the cell's charge, so they aren't transition levels. The nearest atoms needn't all be bonded.", "host_band_edges_on_r²SCAN's_structure_with_the_mean_potentials_aligned": {"r²SCAN": {"valence_band_top_eV": 0.0, "conduction_band_bottom_eV": 5.25}, "HSE06": {"valence_band_top_eV": -0.68, "conduction_band_bottom_eV": 5.68}}, "r²SCAN": {"moments_and_shares": "within VASP's atomic spheres", "nearest_atoms_of_the_replaced_atom_Å": {"O": [2.05, 2.05, 2.05, 2.05, 2.39, 2.39, 2.39, 2.39]}, "by_charge": {"+4": {"is_settled": false, "nearest_atoms_Å": {"O": [1.94, 1.95, 1.98, 1.98, 1.98, 2.03, 2.77, 2.97]}, "guest_off_its_site_Å": 0.34, "largest_move_of_a_host_atom_Å": 1.3, "the_cell's_moment_μB": 2, "moment_on_the_guest_μB": 0.14, "highest_filled_orbital": {"eV": 0.08, "percent_on_the_guest": 19}, "lowest_empty_orbital": {"eV": 0.78, "percent_on_the_guest": 17}}, "+3": {"is_settled": false, "nearest_atoms_Å": {"O": [1.94, 1.95, 1.97, 2.02, 2.03, 2.04, 2.81, 2.94]}, "guest_off_its_site_Å": 0.29, "largest_move_of_a_host_atom_Å": 1.32, "the_cell's_moment_μB": 1, "moment_on_the_guest_μB": 0.05, "highest_filled_orbital": {"eV": 0.26, "percent_on_the_guest": 30}, "lowest_empty_orbital": {"eV": 0.89, "percent_on_the_guest": 7}}, "0": {"is_settled": false, "no_atom_moved_in_this_functional": true, "nearest_atoms_Å": {"O": [1.98, 1.99, 2.02, 2.02, 2.05, 2.06, 3.01, 3.02]}, "guest_off_its_site_Å": 0.41, "largest_move_of_a_host_atom_Å": 0.37, "the_cell's_moment_μB": 0, "highest_filled_orbital": {"eV": 0.35, "percent_on_the_guest": 39}, "lowest_empty_orbital": {"eV": 2.58, "percent_on_the_guest": 52}}, "-1": {"is_settled": false, "nearest_atoms_Å": {"O": [1.97, 1.99, 2.06, 2.09, 2.29, 2.34, 3.03, 3.1]}, "guest_off_its_site_Å": 0.32, "largest_move_of_a_host_atom_Å": 0.49, "the_cell's_moment_μB": 1, "moment_on_the_guest_μB": 0.65, "highest_filled_orbital": {"eV": 1.15, "percent_on_the_guest": 50}, "lowest_empty_orbital": {"eV": 2.48, "percent_on_the_guest": 66}}, "-2": {"is_settled": false, "nearest_atoms_Å": {"O": [1.97, 1.98, 2.04, 2.05, 2.99, 3.13], "Hf": [3.0, 3.01]}, "largest_move_of_a_host_atom_Å": 0.47, "the_cell's_moment_μB": 0, "highest_filled_orbital": {"eV": 0.69, "percent_on_the_guest": 54}, "lowest_empty_orbital": {"eV": 3.43, "percent_on_the_guest": 58}}, "-3": {"is_settled": false, "nearest_atoms_Å": {"O": [2.08, 2.09, 2.24, 2.24, 3.02, 3.02], "Hf": [2.91, 3.05]}, "largest_move_of_a_host_atom_Å": 0.6, "the_cell's_moment_μB": 1, "moment_on_the_guest_μB": 0.73, "highest_filled_orbital": {"eV": 2.27, "percent_on_the_guest": 61}, "lowest_empty_orbital": {"eV": 3.79, "percent_on_the_guest": 70}}, "-4": {"is_settled": false, "nearest_atoms_Å": {"O": [2.11, 2.47, 2.56, 2.71], "Hf": [2.81, 2.82]}, "guest_off_its_site_Å": 0.97, "largest_move_of_a_host_atom_Å": 1.03, "the_cell's_moment_μB": 0, "highest_filled_orbital": {"eV": 2.33, "percent_on_the_guest": 79}, "lowest_empty_orbital": {"eV": 5.07, "percent_on_the_guest": 11}}}}, "HSE06": {"moments_and_shares": "Hirshfeld's and Voronoi's, in our DFT code", "nearest_atoms_of_the_replaced_atom_Å": {"O": [2.06, 2.06, 2.06, 2.07, 2.38, 2.38, 2.38, 2.38]}, "by_charge": {"+4": {"is_settled": false, "nearest_atoms_Å": {"O": [1.92, 1.94, 1.96, 1.96, 1.97, 2.0, 2.75, 2.97]}, "guest_off_its_site_Å": 0.34, "largest_move_of_a_host_atom_Å": 1.33, "the_cell's_moment_μB": 2, "moment_on_the_guest_μB": 0.09, "highest_filled_orbital": {"eV": 0.12, "percent_on_the_guest": 6}, "lowest_empty_orbital": {"eV": 2.22, "percent_on_the_guest": 8}}, "+3": {"is_settled": false, "nearest_atoms_Å": {"O": [1.93, 1.94, 1.96, 2.0, 2.01, 2.02, 2.78, 2.96]}, "guest_off_its_site_Å": 0.28, "largest_move_of_a_host_atom_Å": 1.35, "the_cell's_moment_μB": 1, "moment_on_the_guest_μB": 0.01, "highest_filled_orbital": {"eV": 0.17, "percent_on_the_guest": 17}, "lowest_empty_orbital": {"eV": 2.3, "percent_on_the_guest": 1}}, "0": {"is_settled": false, "nearest_atoms_Å": {"O": [1.97, 1.97, 1.98, 1.99, 2.04, 2.05, 3.0, 3.01]}, "guest_off_its_site_Å": 0.42, "largest_move_of_a_host_atom_Å": 0.37, "the_cell's_moment_μB": 0, "highest_filled_orbital": {"eV": 0.24, "percent_on_the_guest": 22}, "lowest_empty_orbital": {"eV": 3.95, "percent_on_the_guest": 46}}, "-1": {"is_settled": false, "nearest_atoms_Å": {"O": [1.95, 1.97, 2.02, 2.07, 2.26, 2.34, 3.03, 3.1]}, "guest_off_its_site_Å": 0.33, "largest_move_of_a_host_atom_Å": 0.48, "the_cell's_moment_μB": 1, "moment_on_the_guest_μB": 0.66, "highest_filled_orbital": {"eV": 1.01, "percent_on_the_guest": 38}, "lowest_empty_orbital": {"eV": 3.83, "percent_on_the_guest": 60}}, "-2": {"is_settled": false, "nearest_atoms_Å": {"O": [1.94, 1.95, 2.03, 2.04, 3.0], "Hf": [2.98, 2.99, 3.15]}, "guest_off_its_site_Å": 1.0, "largest_move_of_a_host_atom_Å": 0.44, "the_cell's_moment_μB": 0, "highest_filled_orbital": {"eV": 0.54, "percent_on_the_guest": 41}, "lowest_empty_orbital": {"eV": 4.98, "percent_on_the_guest": 51}}, "-3": {"is_settled": false, "nearest_atoms_Å": {"O": [2.08, 2.09, 2.24, 2.24, 2.98, 2.98], "Hf": [2.93, 3.06]}, "guest_off_its_site_Å": 0.92, "largest_move_of_a_host_atom_Å": 0.6, "the_cell's_moment_μB": 1, "moment_on_the_guest_μB": 0.73, "highest_filled_orbital": {"eV": 2.18, "percent_on_the_guest": 51}, "lowest_empty_orbital": {"eV": 5.42, "percent_on_the_guest": 61}}, "-4": {"is_settled": false, "nearest_atoms_Å": {"O": [2.12, 2.44, 2.49, 2.57, 2.68, 2.76], "Hf": [2.81, 2.82]}, "largest_move_of_a_host_atom_Å": 1.01, "the_cell's_moment_μB": 0, "highest_filled_orbital": {"eV": 2.42, "percent_on_the_guest": 72}, "lowest_empty_orbital": {"eV": 6.19, "percent_on_the_guest": 8}}}}}, "structure": {"host": {"relaxed_in": "r²SCAN", "relaxed_by": "our DFT code", "origin_choice": 2, "cell": {"a": 3.576, "c": 5.202}, "sites": [["Hf", "2a", 0.75, 0.25, 0.75], ["O", "4d", 0.25, 0.25, 0.0538]], "starting_structure": "a calculated one from the Materials Project"}, "defect_in_r²SCAN": {"supercell_vectors_Å": [[3.576, 7.153, -5.202], [3.576, 7.153, 5.202], [7.153, -3.576, -5.202]], "the_16_nearest_atoms_from_the_guest_by_charge_Å": {"+4, not settled": [["O", 1.79, 0.02, -0.74], ["O", -1.85, 0.01, 0.62], ["O", -0.21, -1.31, -1.46], ["O", 0.27, -1.63, 1.09], ["O", -0.16, 1.58, -1.18], ["O", 0.13, 1.52, 1.34], ["O", -1.84, -0.03, 2.06], ["O", 2.2, -0.17, 1.99], ["Hf", 1.71, 1.74, -2.29], ["Hf", 1.77, -1.74, -2.3], ["O", -1.6, 0.0, -2.98], ["Hf", -0.15, 3.41, 0.43], ["Hf", -1.92, 1.95, -2.31], ["Hf", 3.57, -0.03, 0.38], ["Hf", 1.73, 1.6, 2.82], ["Hf", -1.96, -1.97, -2.41]], "+3, not settled": [["O", 1.79, 0.02, -0.76], ["O", -1.86, 0.03, 0.58], ["O", -0.2, -1.31, -1.45], ["O", -0.17, 1.61, -1.22], ["O", 0.1, 1.54, 1.33], ["O", 0.16, -1.66, 1.16], ["O", -1.92, 0.02, 2.05], ["O", 2.18, -0.11, 1.96], ["Hf", 1.69, 1.77, -2.31], ["Hf", 1.79, -1.71, -2.33], ["O", -1.63, 0.02, -3.03], ["Hf", -0.14, 3.42, 0.38], ["Hf", 3.57, 0.0, 0.35], ["Hf", -1.93, 1.97, -2.35], ["Hf", -0.08, -3.63, 0.37], ["Hf", -1.95, -1.95, -2.46]], "0, not settled": [["O", -0.07, -1.92, 0.5], ["O", 0.05, 1.92, 0.54], ["O", -1.59, 0.0, 1.24], ["O", 1.58, 0.0, 1.26], ["O", -1.56, 0.0, -1.33], ["O", 1.58, 0.01, -1.32], ["O", 0.03, 2.13, -2.12], ["O", -0.01, -2.14, -2.13], ["Hf", -1.76, -1.9, 2.14], ["Hf", 1.77, 1.89, 2.15], ["Hf", -1.82, 1.82, 2.24], ["Hf", 1.85, -1.82, 2.25], ["Hf", -3.49, -0.02, -0.49], ["Hf", 3.52, 0.02, -0.49], ["O", 0.01, -1.67, 3.14], ["O", 0.0, 1.68, 3.17]], "-1, not settled": [["O", -0.37, -1.9, 0.39], ["O", 0.34, 1.92, 0.38], ["O", 1.72, -0.08, 1.13], ["O", -1.61, 0.0, -1.33], ["O", -1.9, 0.09, 1.28], ["O", 1.73, 0.08, -1.57], ["O", -0.02, -2.14, -2.15], ["O", 0.08, 2.2, -2.18], ["Hf", -1.73, -1.85, 2.09], ["Hf", 1.75, 1.85, 2.07], ["O", 0.05, -1.48, 2.99], ["O", -0.03, 1.57, 2.98], ["Hf", 3.41, -0.01, -0.42], ["Hf", -3.42, 0.07, -0.35], ["Hf", 2.0, -1.75, 2.38], ["Hf", -1.99, 1.77, 2.42]], "-2, not settled": [["O", 1.13, 1.27, 0.98], ["O", -1.32, -1.09, -0.99], ["O", -1.06, -0.64, 1.63], ["O", 0.65, 1.07, -1.63], ["O", 2.65, -0.68, -1.21], ["Hf", -2.94, -0.57, 0.11], ["Hf", 0.69, 2.93, -0.08], ["O", 0.79, -2.75, 1.28], ["Hf", -1.13, 1.15, -2.71], ["Hf", -1.23, 1.13, 2.73], ["O", 0.75, -2.75, -1.57], ["O", -1.1, 2.92, -1.03], ["O", 2.75, -0.75, 1.68], ["O", -2.92, 1.23, 1.11], ["O", -2.83, 1.09, -1.53], ["O", -1.04, 2.86, 1.57]], "-3, not settled": [["O", -1.11, 1.39, 1.08], ["O", 1.44, -0.94, -1.18], ["O", 1.31, -0.74, 1.66], ["O", -0.65, 1.26, -1.74], ["Hf", -0.52, 2.86, -0.13], ["O", -2.61, -0.81, -1.27], ["O", -0.63, -2.69, 1.22], ["Hf", 2.96, -0.71, 0.13], ["Hf", 1.26, 1.15, -2.56], ["Hf", 1.18, 1.06, 2.64], ["O", -2.67, -0.77, 1.59], ["O", -0.64, -2.76, -1.66], ["O", 1.31, 2.9, -1.07], ["O", 2.99, 1.07, 1.08], ["O", 1.19, 2.81, 1.54], ["O", 3.02, 1.12, -1.48]], "-4, not settled": [["O", -0.2, 1.79, 1.09], ["O", 2.04, -0.84, 1.12], ["O", -0.03, 1.21, -2.2], ["O", -2.11, -0.83, 1.18], ["O", 1.91, -0.77, -1.76], ["O", -1.93, -0.9, -1.7], ["Hf", 1.57, 0.94, 2.13], ["Hf", 0.03, 2.73, -0.69], ["O", -0.04, -2.74, 0.7], ["Hf", -1.91, 1.04, 2.1], ["O", -0.17, 0.79, 3.23], ["O", -0.02, -2.83, -2.13], ["O", 2.12, 2.67, 1.12], ["Hf", 3.44, -0.92, -0.5], ["Hf", -3.49, -0.8, -0.47], ["Hf", -1.8, 0.8, -3.14]]}}}, "notes": {"on all the methods": ["Charges from +4 to −4 were calculated, in a supercell of 60 atoms whose images lie 9.5 Å apart. There, at one mean-value k-point, away from Γ, VASP relaxed 43 defect structures with PBEsol, and then, with r²SCAN, the best at each charge that the defect held. A relaxation stops, often at its first step in the second functional, once it is predicted to gain under 4 meV more in the first or 8 meV in the second (16 after its first step), and that gain is counted. One that runs out of steps may have up to 50 meV left. The size correction (after Kumagai and Oba) uses a static permittivity of 17 to 175 by axis.", "Every value leaves out spin–orbit coupling, which in r²SCAN hardly changes the host's gap.", "The host was relaxed with its symmetry kept. On a coarser k-mesh that both codes took, VASP's gap with the supercell's PAW files differs from our DFT code's in HSE06 by −0.059 eV (−0.9%), and in DD-RSH-CAM by −0.156 eV (−2.1%). The conduction-band bottom is set by our DFT code's gap, so depths below it from VASP's cells would change by as much against VASP's own.", "DD-RSH-CAM's share of exact exchange comes from the electronic permittivity in r²SCAN, and wasn't made self-consistent. Fitted to the screening in the random-phase approximation on r²SCAN's bands, its inverse range is 1.53 Å⁻¹.", "The search can miss a lower structure. In the quickest 59 settled defects of a random sample, twelve further random starting structures at each charge that they held lowered the least energy at some Fermi level by over 0.1 eV in 8, in r²SCAN's first supercell, and by up to 1.3 eV (26% of that gap). This record's search had no such random structures.", "To scale any error here, 0.1 eV is 1.6% of this crystal's gap in HSE06. The tests and other runs of ours that the methods' notes cite mostly used earlier builds of the programs."], "on r²SCAN": ["The band edges are HSE06's, by our DFT code, 6.4 eV apart, with the top placed by VASP. Aligned by the mean electrostatic potential, HSE06's valence-band top lies 0.68 eV below r²SCAN's, and its conduction-band bottom 0.43 eV above r²SCAN's, whose gap is 5.25 eV with the supercell's settings. Unless it is said below, a deep level stays put while those edges move, so its depth changes by that edge's shift.", "The defect's levels aren't settled, since at a charge of −4 a rearrangement reached the far half of the cell. Started from the same rearrangement, the perfect supercell gains nothing that matters in PBEsol, so the rearrangement is the defect's own, and reaches too far for this cell.", "The study goes on without counting those runs of the defect, so none of the numbers below is settled. As the Fermi level rises through the gap, the defect's charge goes from +4 to +3, then 0, then −1, then −2, then −3, then −4. (+4/+3) lies 0.96 eV above the valence-band top and 5.41 eV below the conduction-band bottom. (+3/0) lies 1.42 eV above the valence-band top and 4.95 eV below the conduction-band bottom.", "At a charge of −2, it has 4 O at 1.97 to 2.05 Å, where Hf had 8 O at 2.06 to 2.39 Å (of which 4 O are now 2.99 to 3.31 Å away), and lies 1.0 Å off the site. At a charge of −3, with one unpaired electron and 71% of the atoms' spin on one Pd, it has 4 O at 2.08 to 2.24 Å, where Hf had 8 O at 2.06 to 2.39 Å (of which 4 O are now 3.02 to 3.29 Å away), and lies 1.0 Å off the site. At a charge of −1, with one unpaired electron and 67% of the atoms' spin on one Pd, it has 6 O at 1.97 to 2.34 Å, where Hf had 8 O at 2.06 to 2.39 Å (of which 2 O are now 3.03 to 3.10 Å away), and lies 0.3 Å off the site. At a charge of 0, it has 6 O at 1.98 to 2.06 Å, where Hf had 8 O at 2.06 to 2.39 Å (of which 2 O are now 3.01 Å away), and lies 0.4 Å off the site. At a charge of −4, it has 4 O at 2.11 to 2.56 Å, where Hf had 8 O at 2.06 to 2.39 Å (of which 4 O are now 2.71 to 3.55 Å away), and lies 1.0 Å off the site, and one O atom has moved 1.0 Å away from the defect's site.", "Where the energy is below zero, the defect would form until it had moved the Fermi level.", "Its luminescence isn't settled, since its levels aren't, so these numbers are only for information. The atoms then move, by 6.1 amu^½ Å in mass-weighted distance, and give 1.31 eV to phonons, so the emission peaks at 2.26 eV. Of that relaxation, 0.35 eV is the correction for the cell's size, mostly for the ions' polarisation beyond it. The motion and its forces are only those within the cell. By the forces that set off that motion, the phonons' mean energy is 53 meV, and so the Huang–Rhys factor is 25. That makes the band 0.62 eV wide at half its height in the cold, and 0.71 eV at 300 K. The two states' parabolas cross 0.97 eV up, which is the classical barrier to capture without light. Any error in HSE06's gap passes into these energies.", "At a charge of −3 and −4 at least one starting structure didn't settle, or moved atoms too far out for this cell, and is left out. Where Pd has a partly filled d or f shell, its levels are less sure, since r²SCAN misplaces such a shell. The search stops at a charge of −4, though the defect may have room for more electrons. So a level may be missing, and the formation energy too high where the Fermi level is high.", "These further numbers aren't settled. Another state at a charge of −4 isn't counted, since a rearrangement reached the far half of the cell. If it is counted, then by r²SCAN's own states, at +4, +3, +2, +1, 0, −1, −2, −3 and −4, (−3/−4) lies 2.62 eV below the conduction-band bottom.", "The chemical potentials rest on energies at 0 K in r²SCAN, by our DFT code, of the elements, the host and any competing phases, each relaxed within its symmetry and searched for lower magnetic states in small cells. Those phases were picked from lists of known and predicted crystals by earlier calculations and learned potentials' estimates, so one may have been missed. Unmeasured cells that seem to be only the host with a little of the guest weren't counted.", "No charge more positive than +4 was calculated, though it may reach one, so a level may be missing, and the formation energy too high.", "Only the nearest neighbours are listed, so longer bonds may be left out."], "on HSE06": ["The defect's levels aren't settled, since at a charge of −4 a rearrangement reached the far half of the cell. Started from the same rearrangement, the perfect supercell gains nothing that matters in PBEsol, so the rearrangement is the defect's own, and reaches too far for this cell. The study goes on without counting those runs of the defect, so none of the numbers below is settled.", "Our DFT code then relaxed the perfect cell and eleven of the defect's structures in HSE06, on the same lattice. The perfect cell's atoms moved by up to 0.02 Å, which gained 0.04 eV, and the defect's structures were given the same moves beforehand. The valence-band top and the gap of 6.33 eV are HSE06's by our DFT code for the crystal's own cell, whose atoms were relaxed likewise, but on a k-mesh and with its symmetry kept. That narrowed the gap by 0.03 eV.", "At each structure's end our DFT code searched for a lower electronic state, with the net spin free. The atoms were held in that search, so it can miss a state that is lower only once they have moved. For the states that count it found none more than 0.03 eV lower.", "As the Fermi level rises through the gap, the defect's charge goes from +4 to +3, then 0, then −1, then −2, then −3, then −4. (+4/+3) lies 0.99 eV above the valence-band top and 5.34 eV below the conduction-band bottom. (+3/0) lies 1.51 eV above the valence-band top and 4.83 eV below the conduction-band bottom.", "At a charge of −2, it has 4 O at 1.94 to 2.04 Å, where Hf had 8 O at 2.07 to 2.38 Å (of which 4 O are now 3.00 to 3.31 Å away), and lies 1.0 Å off the site. At a charge of −1, with one unpaired electron and 66% of the atoms' spin on one Pd, it has 6 O at 1.95 to 2.34 Å, where Hf had 8 O at 2.07 to 2.38 Å (of which 2 O are now 3.03 to 3.10 Å away), and lies 0.3 Å off the site. At a charge of −3, with one unpaired electron and 72% of the atoms' spin on one Pd, it has 4 O at 2.08 to 2.24 Å, where Hf had 8 O at 2.07 to 2.38 Å (of which 4 O are now 2.98 to 3.24 Å away), and lies 0.9 Å off the site. At a charge of 0, it has 6 O at 1.97 to 2.05 Å, where Hf had 8 O at 2.07 to 2.38 Å (of which 2 O are now 3.00 Å away), and lies 0.4 Å off the site. At a charge of −4, it has 4 O at 2.12 to 2.57 Å, where Hf had 8 O at 2.07 to 2.38 Å (of which 4 O are now 2.68 to 3.51 Å away), and lies 1.0 Å off the site, and one O atom has moved 1.0 Å away from the defect's site.", "The defect's own relaxation in HSE06 gained 0.12 eV at +4, 0.16 eV at +3, 0.08 eV at +2, 0.07 eV at +1, 0.03 eV at 0, 0.04 eV at −1, 0.05 eV at −2, 0.04 eV at −3 and 0.04 eV at −4.", "Its luminescence isn't settled, since its levels aren't, so these numbers are only for information. The atoms then move, by 6.3 amu^½ Å in mass-weighted distance, and give 1.50 eV to phonons, so the emission peaks at 2.11 eV. Of that relaxation, 0.38 eV is the correction for the cell's size, mostly for the ions' polarisation beyond it. The motion and its forces are only those within the cell. By the forces that set off that motion, the phonons' mean energy is 56 meV, and so the Huang–Rhys factor is 27. That makes the band 0.68 eV wide at half its height in the cold, and 0.77 eV at 300 K. The two states' parabolas cross 0.74 eV up, which is the classical barrier to capture without light. Any error in HSE06's gap passes into these energies.", "At a charge of −3 and −4 at least one starting structure didn't settle, or moved atoms too far out for this cell, and is left out. Where Pd has a partly filled d or f shell, its levels are less sure, since its starting structures and spins come from semilocal functionals, and a hybrid too can misplace such a shell. The search stops at a charge of −4, though the defect may have room for more electrons. So a level may be missing where the Fermi level is high.", "These further numbers aren't settled. Another state at a charge of −4 isn't counted, since a rearrangement reached the far half of the cell before the hybrid's own relaxation. If it is counted, then by HSE06's own states, at +4, +3, +2, +1, 0, −1, −2, −3 and −4, (−3/−4) lies 2.33 eV below the conduction-band bottom.", "No charge more positive than +4 was calculated, though it may reach one, so a level may be missing, and the formation energy too high.", "Only the nearest neighbours are listed, so longer bonds may be left out."], "on DD-RSH-CAM": ["The defect's levels aren't settled, since at a charge of −4 a rearrangement reached the far half of the cell. Started from the same rearrangement, the perfect supercell gains nothing that matters in PBEsol, so the rearrangement is the defect's own, and reaches too far for this cell. The study goes on without counting those runs of the defect, so none of the numbers below is settled.", "Our DFT code then relaxed the perfect cell and eleven of the defect's structures in DD-RSH-CAM, on the same lattice. The perfect cell's atoms moved by up to 0.02 Å, which gained 0.02 eV, and the defect's structures were given the same moves beforehand. The valence-band top and the gap of 7.35 eV are DD-RSH-CAM's by our DFT code for the crystal's own cell, whose atoms were relaxed likewise, but on a k-mesh and with its symmetry kept. That narrowed the gap by 0.01 eV. DD-RSH-CAM's share of exact exchange falls from 100% at short range to 21% at long range, which is the inverse of the crystal's electronic permittivity, and is half way between at 0.3 Å. Where a band edge is made of d levels whose shell isn't full, DD-RSH-CAM's gap can be far too wide: by 1 to 3 eV in the monoxides from MnO to NiO (Liu et al., 2020, J. Phys.: Condens. Matter 32, 015502). In our tests it is 0.7 eV too wide in TiO₂, whose shell is empty, and in LiCoO₂, whose cobalt has no moment, it is 6.5 eV where HSE06 gives 4.2.", "At each structure's end our DFT code searched for a lower electronic state, with the net spin free. The atoms were held in that search, so it can miss a state that is lower only once they have moved. For the states that count it found none more than 0.03 eV lower.", "Its levels in DD-RSH-CAM aren't settled, since not every run finished soundly.", "That puts (+4/+3) 5.41 eV, (+3/0) 4.95 eV, (0/−1) 3.85 eV, (−1/−2) 3.72 eV, (−2/−3) 2.80 eV and (−3/−4) 2.16 eV below HSE06's conduction-band bottom.", "These further numbers aren't settled. A state at a charge of −4 isn't counted, since a rearrangement reached the far half of the cell before the hybrid's own relaxation. A state at a charge of −4 isn't counted, since in the hybrid even the atoms far from the defect moved a long way. If they are counted, then by DD-RSH-CAM's own states, at +4, +3, +2, +1, 0, −1, −2, −3 and −4, (+4/+3) lies 1.81 eV above the valence-band top, (+3/0) lies 2.20 eV above the valence-band top, (0/−1) lies 2.75 eV above the valence-band top, (−1/−2) lies 3.11 eV above the valence-band top, (−2/−3) lies 3.27 eV below the conduction-band bottom, (−3/−4) lies 2.44 eV below the conduction-band bottom and the uncounted state at a charge of −4 misses being stable by 0.19 eV."]}, "run_times": ["HSE06 single point, with a search for lower states, in our DFT code, 2 runs (60 atoms): 285 to 292 s each on 8 vCPUs (AMD EPYC, Intel Xeon).", "HSE06 relaxation, with a search for lower states, in our DFT code, 13 runs (60 atoms): 189 to 4,212 s each on 8 vCPUs (AMD EPYC, Intel Xeon).", "HSE06 band edges of the host in our DFT code (6 atoms): 10 s on 16 vCPUs (AMD EPYC).", "HSE06 relaxation of the host's own cell in our DFT code (6 atoms): 26 s on 8 vCPUs (Intel Xeon).", "HSE06 band edges of the host in our DFT code (6 atoms): 33 s on 8 vCPUs (Intel Xeon).", "DD-RSH-CAM single point, with a search for lower states, in our DFT code (60 atoms): 470 s on 8 vCPUs (AMD EPYC).", "DD-RSH-CAM relaxation, with a search for lower states, in our DFT code, 12 runs (60 atoms): 292 to 4,294 s each on 8 vCPUs (AMD EPYC, Intel Xeon).", "DD-RSH-CAM band edges of the host in our DFT code (6 atoms): 11 s on 16 vCPUs (AMD EPYC).", "DD-RSH-CAM relaxation of the host's own cell in our DFT code (6 atoms): 35 s on 8 vCPUs (AMD EPYC).", "DD-RSH-CAM band edges of the host in our DFT code (6 atoms): 24 s on 8 vCPUs (AMD EPYC)."]}